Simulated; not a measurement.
{"series": "Permittivity and gap: rutile TiO₂ with n times 1 Al for Ti and 1 interstitial H, in the lowest arrangement found, stress-free", "what_changes": "the share", "about": "These values are gathered from the members' own records, and the series may have further members that aren't given here. A pair of members is compared in the methods that have both. The methods disagree on it if two put it in opposite orders, each by more than any stated margin, and it's otherwise too close to tell if one is within that margin. Signs are counted likewise. A percentage is null where the mean size is within the margin. Agreement between methods doesn't show that they're right.", "quantities": [{"quantity": "1000 over the mean static permittivity", "methods_and_checks": [{"for": ["n = 0"], "about": "DFT in VASP at 0 K, in small ordered cells, from structures that the learned potential PET-MAD proposed. Each functional has its own relaxations. A ferroelectric cell's permittivity is that of one frozen domain. So a dopant or strain that makes it more polar can lower it here, and yet raise it at room temperature, by bringing the Curie point nearer. No such permittivity has a check against measurements. Of the checks against measurements that bear on such cells, r²SCAN+rVV10 passed 1 and missed 2, as the members' records say. Undoped rutile TiO₂ is much too soft here. Its permittivity in r²SCAN+rVV10 is about 270 along a and 440 along c, against a measured 90 and 167 at room temperature, and 115 and 251 at 4 K (Samara and Peercy). So it probably turns polar too readily with strain or dopants. In PBEsol even the stress-free crystal distorts, by its vibration at (½, ½, ¼), which the real one doesn't."}, {"for": ["n = 1 in 16 formula units, Ti₁₅AlHO₃₂", "n = 1 in 8 formula units, Ti₇AlHO₁₆", "n = 2 in 8 formula units, Ti₆Al₂H₂O₁₆"], "about": "DFT in VASP at 0 K, in small ordered cells, from structures that the learned potential PET-MAD proposed. Each functional has its own relaxations. A ferroelectric cell's permittivity is that of one frozen domain. So a dopant or strain that makes it more polar can lower it here, and yet raise it at room temperature, by bringing the Curie point nearer. No such permittivity has a check against measurements. Of the checks against measurements that bear on such cells, r²SCAN+rVV10 passed 1 and missed 3, as the members' records say. It missed the check of changes with doping and alloying. A doped cell is one arrangement in one shape of cell, either of which can decide the sign of a change. Undoped rutile TiO₂ is much too soft here. Its permittivity in r²SCAN+rVV10 is about 270 along a and 440 along c, against a measured 90 and 167 at room temperature, and 115 and 251 at 4 K (Samara and Peercy). So it probably turns polar too readily with strain or dopants. In PBEsol even the stress-free crystal distorts, by its vibration at (½, ½, ¼), which the real one doesn't."}], "members": [{"member": "n = 0", "note": "Its own record lists a doubt.", "r²SCAN+rVV10": 3.1, "PBEsol": 2.1, "LDA": 4.1}, {"member": "n = 1 in 16 formula units, Ti₁₅AlHO₃₂", "note": "By formal charges, its ions' shifts give a polarisation in µC/cm² of 6 in r²SCAN+rVV10, 6.6 in PBEsol and 5.1 in the LDA. Its own record lists a doubt.", "r²SCAN+rVV10": 6.1, "PBEsol": 3.7, "LDA": 7.2}, {"member": "n = 1 in 8 formula units, Ti₇AlHO₁₆", "note": "By formal charges, its ions' shifts give a polarisation in µC/cm² of 10.6 in r²SCAN+rVV10, 11.9 in PBEsol and 8.9 in the LDA.", "r²SCAN+rVV10": 10.3, "PBEsol": 8.3, "LDA": 8.4}, {"member": "n = 2 in 8 formula units, Ti₆Al₂H₂O₁₆", "note": "By formal charges, its ions' shifts give a polarisation in µC/cm² of 6.2 in r²SCAN+rVV10, 6.3 in PBEsol and 4.7 in the LDA.", "r²SCAN+rVV10": 19.1, "PBEsol": 16.6, "LDA": 17.4}], "agreement": {"margin": 0.4, "all methods": {"on_each_member's_sign": {"agree": 4, "disagree": 0}, "on_each_pair's_order": {"agree": 6, "disagree": 0}}, "PBEsol against r²SCAN+rVV10": {"on_each_member's_sign": {"agree": 4, "disagree": 0}, "on_each_pair's_order": {"agree": 6, "disagree": 0}, "mean_difference": -1.97, "mean_absolute_difference_as_percent_of_the_mean_size": 20.5, "mean_absolute_difference_in_changes_between_members_as_percent_of_their_mean_size": 9.4}, "LDA against r²SCAN+rVV10": {"on_each_member's_sign": {"agree": 4, "disagree": 0}, "on_each_pair's_order": {"agree": 6, "disagree": 0}, "mean_difference": -0.375, "mean_absolute_difference_as_percent_of_the_mean_size": 14.8, "mean_absolute_difference_in_changes_between_members_as_percent_of_their_mean_size": 22.4}}}, {"quantity": "the permittivity between fields of ±1 MV/cm along the most polarisable axis", "methods_and_checks": [{"for": ["n = 0"], "about": "DFT in VASP at 0 K, in small ordered cells, from structures that the learned potential PET-MAD proposed. Each functional has its own relaxations. Of the checks against measurements that bear on such cells, r²SCAN+rVV10 passed none and missed 1, as the members' records say."}, {"for": ["n = 1 in 16 formula units, Ti₁₅AlHO₃₂", "n = 1 in 8 formula units, Ti₇AlHO₁₆", "n = 2 in 8 formula units, Ti₆Al₂H₂O₁₆"], "about": "DFT in VASP at 0 K, in small ordered cells, from structures that the learned potential PET-MAD proposed. Each functional has its own relaxations. Of the checks against measurements that bear on such cells, r²SCAN+rVV10 passed none and missed 1, as the members' records say. A doped cell is one arrangement in one shape of cell, either of which can decide the sign of a change."}], "members": [{"member": "n = 0", "note": "Its own record lists a doubt.", "r²SCAN+rVV10": 304.0, "PBEsol": 415.0, "LDA": 272.0}, {"member": "n = 1 in 16 formula units, Ti₁₅AlHO₃₂", "note": "Its own record lists a doubt.", "r²SCAN+rVV10": 193.0, "PBEsol": 252.0, "LDA": 175.0}, {"member": "n = 1 in 8 formula units, Ti₇AlHO₁₆", "r²SCAN+rVV10": 118.0, "PBEsol": 153.0, "LDA": 117.0}, {"member": "n = 2 in 8 formula units, Ti₆Al₂H₂O₁₆", "r²SCAN+rVV10": 69.9, "PBEsol": 83.7, "LDA": 74.4}], "agreement": {"margin": 8.2, "all methods": {"on_each_member's_sign": {"agree": 4, "disagree": 0}, "on_each_pair's_order": {"agree": 6, "disagree": 0}}, "PBEsol against r²SCAN+rVV10": {"on_each_member's_sign": {"agree": 4, "disagree": 0}, "on_each_pair's_order": {"agree": 6, "disagree": 0}, "mean_difference": 54.7, "mean_absolute_difference_as_percent_of_the_mean_size": 31.9, "mean_absolute_difference_in_changes_between_members_as_percent_of_their_mean_size": 40.6}, "LDA against r²SCAN+rVV10": {"on_each_member's_sign": {"agree": 4, "disagree": 0}, "on_each_pair's_order": {"agree": 6, "disagree": 0}, "mean_difference": -11.6, "mean_absolute_difference_as_percent_of_the_mean_size": 8.1, "mean_absolute_difference_in_changes_between_members_as_percent_of_their_mean_size": 16.3}}}, {"quantity": "the gap, in eV", "methods_and_checks": [{"for": ["n = 0"], "about": "DFT in VASP at 0 K, in small ordered cells, from structures that the learned potential PET-MAD proposed. Each functional has its own relaxations, but for the hybrids and any G₀W₀, which are on the r²SCAN+rVV10 structures. Of the checks against measurements that bear on such cells, HSE06 passed 1 and missed none, as the members' records say."}, {"for": ["n = 1 in 16 formula units, Ti₁₅AlHO₃₂", "n = 1 in 8 formula units, Ti₇AlHO₁₆", "n = 2 in 8 formula units, Ti₆Al₂H₂O₁₆"], "about": "DFT in VASP at 0 K, in small ordered cells, from structures that the learned potential PET-MAD proposed. Each functional has its own relaxations, but for the hybrids and any G₀W₀, which are on the r²SCAN+rVV10 structures. Of the checks against measurements that bear on such cells, HSE06 passed 1 and missed none, as the members' records say. A doped cell is one arrangement in one shape of cell, either of which can decide the sign of a change."}], "members": [{"member": "n = 0", "note": "Its own record lists a doubt.", "r²SCAN+rVV10": 2.21, "PBEsol": 1.87, "LDA": 1.84, "HSE06": 3.4, "dielectric-dependent hybrid": 3.0, "G₀W₀": 3.56}, {"member": "n = 1 in 16 formula units, Ti₁₅AlHO₃₂", "note": "Its own record lists a doubt.", "r²SCAN+rVV10": 2.29, "PBEsol": 1.93, "LDA": 1.92, "HSE06": 3.48, "dielectric-dependent hybrid": 3.18}, {"member": "n = 1 in 8 formula units, Ti₇AlHO₁₆", "r²SCAN+rVV10": 2.51, "PBEsol": 2.15, "LDA": 2.15, "HSE06": 3.72, "dielectric-dependent hybrid": 3.49}, {"member": "n = 2 in 8 formula units, Ti₆Al₂H₂O₁₆", "r²SCAN+rVV10": 2.78, "PBEsol": 2.42, "LDA": 2.45, "HSE06": 4.03, "dielectric-dependent hybrid": 3.98}], "agreement": {"margin": 0.02, "all methods": {"on_each_member's_sign": {"agree": 4, "disagree": 0}, "on_each_pair's_order": {"agree": 6, "disagree": 0}}, "PBEsol against r²SCAN+rVV10": {"on_each_member's_sign": {"agree": 4, "disagree": 0}, "on_each_pair's_order": {"agree": 6, "disagree": 0}, "mean_difference": -0.355, "mean_absolute_difference_as_percent_of_the_mean_size": 14.5, "mean_absolute_difference_in_changes_between_members_as_percent_of_their_mean_size": 3.1}, "LDA against r²SCAN+rVV10": {"on_each_member's_sign": {"agree": 4, "disagree": 0}, "on_each_pair's_order": {"agree": 6, "disagree": 0}, "mean_difference": -0.357, "mean_absolute_difference_as_percent_of_the_mean_size": 14.6, "mean_absolute_difference_in_changes_between_members_as_percent_of_their_mean_size": 6.7}, "HSE06 against r²SCAN+rVV10": {"on_each_member's_sign": {"agree": 4, "disagree": 0}, "on_each_pair's_order": {"agree": 6, "disagree": 0}, "mean_difference": 1.21, "mean_absolute_difference_as_percent_of_the_mean_size": 49.4, "mean_absolute_difference_in_changes_between_members_as_percent_of_their_mean_size": 10.4}, "dielectric-dependent hybrid against r²SCAN+rVV10": {"on_each_member's_sign": {"agree": 4, "disagree": 0}, "on_each_pair's_order": {"agree": 6, "disagree": 0}, "mean_difference": 0.965, "mean_absolute_difference_as_percent_of_the_mean_size": 39.4, "mean_absolute_difference_in_changes_between_members_as_percent_of_their_mean_size": 68.4}}}]}